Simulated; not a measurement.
{"formula": "SeO2", "space_group": "P4_12_12", "property": "orbital make-up of the electronic states", "method": {"name": "r²SCAN, with Löwdin's projections of the states", "program": "our DFT code", "known_error": "In our tests on 61 crystals, our DFT code and VASP agreed within 0.05 eV on a centre and 1 point on a share nine times in ten, but another choice of orbitals often changes a share by 10 to 60% of itself, and typically moves a centre by 0.1 eV, or by 0.3 for an early metal's d and 0.7 for a metal's p."}, "notes": ["Our DFT code projects the states on free atoms' orbitals, made orthogonal by Löwdin's method, and our own script averages over energy, so counts and shares are approximate.", "A shell's centre is the mean energy of the middle 80% of its filled states, over all its element's atoms, and its marks are the means around their 10% and 90% points. Its count includes its share of the bonds, so a formally empty shell has one too.", "What a shell has below the lowest energy that is counted, as in the 2s bands of N, O and F, is left out, so its count can be short.", "Energies are from the valence-band top, and states are counted down to −12 eV. A shell may have gaps between its marks, so its centre is a mean and needn't be a level. Weight in a distant band can pull a mark far out, and the centre too.", "The shares of the highest filled and the lowest empty state are means over any states that are degenerate with them. Those within 0.3 eV can differ, since a flatter band nearby can outweigh that state.", "The rest of the states lies in shells that aren't named, such as most elements' outer s, or in no orbital, as between the atoms.", "These states are calculated without spin–orbit coupling, which would split Se 4p.", "The remaining notes are on the crystal's structure and ground state.", "The gap in r²SCAN is typically 20 to 30% too narrow, by our tests."], "values": {"filled_shells": {"Se 4p": {"electrons_per_atom": 2.1, "centre_eV": -4.99, "lower_mark_eV": -7.7, "upper_mark_eV": -1.7}, "O 2p": {"electrons_per_atom": 4.7, "centre_eV": -2.86, "lower_mark_eV": -6.5, "upper_mark_eV": -1.0}}, "shares_within_0.3_eV_of_the_valence_band_top_percent": {"O 2p": 69, "Se 4p": 15, "the rest": 17}, "shares_within_0.3_eV_of_the_conduction_band_bottom_percent": {"Se 4p": 65, "O 2p": 19, "the rest": 16}, "shares_of_the_highest_filled_state_percent": {"O 2p": 63, "Se 4p": 16, "the rest": 21}, "shares_of_the_lowest_empty_state_percent": {"Se 4p": 67, "O 2p": 17, "the rest": 16}}, "structure": {"cell": {"a": 4.967, "c": 7.152}, "sites": [["Se", "4a", 0.0624, 0.0624, 0], ["O", "8b", 0.1452, 0.253, 0.183]], "relaxed_in": "r²SCAN", "starting_structure": "a calculated one from the Alexandria database"}, "ground_state": {"method": "r²SCAN", "program": "our DFT code", "energy_above_hull_meV_per_atom": 57, "magnetic_order": "none"}, "notes_on_the_results": {"notes": ["The remaining notes are on the crystal's structure and ground state.", "The crystal lies 57 meV per atom above another structure of this formula, a measured one (COD 9008418) in space group P4_2/mbc, whose strongest bonds, judged by their lengths, form chains."]}, "run_times": {"this_property": ["Our DFT code, r²SCAN single point with density of states (12 atoms, 100 k-points, 968-point k-mesh for the density of states): 12 s on 16 vCPUs (AMD EPYC)."]}}